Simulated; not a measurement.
{"formula": "Rb3Mo2Br9", "space_group": "P6_3/mmc", "property": "dielectric response", "method": {"name": "r²SCAN+U+rVV10 (U = 2.7 eV on Mo) finite displacements for the vibrations and the Born charges, by forces and Berry phases, and HSE06 perturbation theory for the electronic permittivity, at 0 K, in its magnetic order and averaged over that order's domains", "program": "dft", "known_error": "In our tests of this method on magnetic insulators in which HSE06 gave a value, most of them with a U, the electronic permittivity was typically 5% from the measured one (12 crystals, whose mean errors reached 10%), and the static one typically 7% (15, many measured at room temperature, whose mean errors reached 21%), but no tested crystal had a moment on a 4d or 5d metal."}, "notes": ["The indices and the reflectance, at normal incidence, hold well below the gap and above the vibrations, and the polarisability is by Clausius and Mossotti's relation. A single permittivity is a mean over directions, and the single index and the reflectance follow from the mean electronic permittivity. The principal indices are listed lowest first, and the birefringence is their spread.", "Tensors have x along a and y in the plane of a and b, and a Born tensor is that of the atom at its site's listed position, with a row for each direction of the field. An element's sites are numbered in the structure's order.", "The listed frequencies are harmonic, at Γ and transverse, with each degenerate set given once. Stability away from Γ wasn't calculated.", "The remaining notes are on the crystal's structure and ground state.", "r²SCAN+U+rVV10 can choose the wrong magnetic order, or give one to a crystal that really has none."], "caution": "Some of these results are doubtful; see the notes after them.", "values": {"static_permittivity": 6.66, "electronic_permittivity": 3.41, "ionic_permittivity": 3.25, "refractive_index": 1.85, "principal_refractive_indices": [1.821, 1.821, 1.899], "birefringence": 0.078, "reflectance_below_the_gap": 0.089, "electronic_polarisability_Å3_per_formula_unit": 47.6, "static_permittivity_tensor": [[6.49, 0, 0], [0, 6.49, 0], [0, 0, 7.01]], "electronic_permittivity_tensor": [[3.32, 0, 0], [0, 3.32, 0], [0, 0, 3.61]], "born_charges_e": [{"site": "Rb1", "mean": 1.24, "tensor": [[1.34, 0, 0], [0, 1.34, 0], [0, 0, 1.04]]}, {"site": "Rb2", "mean": 1.32, "tensor": [[1.27, 0, 0], [0, 1.27, 0], [0, 0, 1.43]]}, {"site": "Mo", "mean": 2.25, "tensor": [[2.03, 0, 0], [0, 2.03, 0], [0, 0, 2.68]]}, {"site": "Br1", "mean": -0.95, "tensor": [[-0.36, 0, 0], [0, -1.36, 0], [0, 0, -1.12]]}, {"site": "Br2", "mean": -0.92, "tensor": [[-0.57, 0, 0], [0, -1.22, -0.43], [0, -0.46, -0.98]]}], "infrared_active_frequencies_cm-1": [41, 46, 56, 60, 63, 90, 105, 106, 163, 166, 234, 248], "permittivity_that_each_adds": [0.38, 0.34, 1.45, 0.56, 0.05, 0.0, 0.01, 0.05, 0.01, 0.04, 0.15, 0.21], "other_optical_frequencies_cm-1": [12, 14, 22, 24, 28, 35, 43, 45, 49, 50, 50, 51, 52, 53, 55, 59, 59, 74, 75, 80, 81, 84, 85, 94, 103, 104, 105, 107, 115, 116, 132, 132, 162, 170, 185, 186, 229, 234, 244, 251, 254, 254], "highest_polar_longitudinal_frequency_cm-1": 260}, "structure": {"cell": {"a": 7.42, "c": 18.756}, "sites": [["Rb", "2b", 0, 0, 0.25], ["Rb", "4f", "1/3", "2/3", 0.0668], ["Mo", "4f", "1/3", "2/3", 0.6622], ["Br", "6h", 0.5013, 1.0026, 0.25], ["Br", "12k", 0.1677, 0.3354, 0.5868]], "relaxed_in": "r²SCAN+U+rVV10 (U = 2.7 eV on Mo)", "starting_structure": "a measured one from the Crystallography Open Database"}, "ground_state": {"method": "r²SCAN+U+rVV10", "program": "dft", "energy_above_hull_meV_per_atom": 0, "magnetic_order": "antiferromagnetic"}, "notes_on_the_results": {"notes": ["Those differ slightly, which adds to the error of any difference between the runs, and can by itself fail a check.", "Perturbation theory here doesn't take r²SCAN with spin, so the electronic permittivity is HSE06's, on the same structure. The field's k-mesh was a little too coarse. So HSE06's response is corrected by half of the change that PBEsol+U shows from that mesh to a converged one, since HSE06's electronic permittivity changed by about that share in our tests. Uncorrected, the mean electronic permittivity is 3.38.", "Of the 3.25 that the ions add to the mean permittivity, 1.45 comes from the vibration at 56 cm⁻¹ (kinetic energy 78% Rb and 18% Br), 0.56 from that at 60 cm⁻¹ (86% Rb and 11% Br) and 0.38 from that at 41 cm⁻¹ (57% Rb and 40% Br). The polar vibrations' mean frequency, weighted by what each adds and taken over inverse squares, is 56 cm⁻¹.", "The lowest optical vibration's kinetic energy is 67% Br and 26% Rb, and the highest one's 58% Mo and 42% Br.", "The lowest frequency is too near zero to tell whether the crystal would distort, since for such a vibration a real one under 20 cm⁻¹ can't be told from an imaginary one.", "The structure's symmetry forbids piezoelectricity.", "For comparison, the crystal was relaxed again and calculated wholly in PBEsol, with a U of 4.38 eV on Mo, without dispersion forces. Its volume there is 2.1% larger. Its gap on the k-mesh is then 2.84 eV. That gives a mean electronic permittivity of 3.49 and a static one of 8.51, with the lowest vibration at 8i cm⁻¹. That relaxation, and any run in PBEsol with phonons or Berry phases, count in this record's times, but not in its values.", "The remaining notes are on the crystal's structure and ground state.", "A U works against bonds between atoms of Mo or W, and favours moments in their place. In this crystal, atoms of Mo or W have moments, and their polyhedra share edges or faces. Not all such neighbours really bond. But if these do, their moments, their couplings and the gap may be false, and a form with shorter bonds may be more stable.", "The gap in r²SCAN+U+rVV10 may be too narrow, but a U on Mo or W can also open a gap in a crystal that is really a metal."]}, "run_times": {"this_property": ["r²SCAN+U+rVV10 finite-difference Γ-point phonons with their ground state (56 atoms, 6 k-points, spin-polarised): 12 min on 16 vCPUs (Intel Xeon).", "r²SCAN+U+rVV10 single point with Berry-phase polarisation, 29 runs (56 atoms, 12 k-points, spin-polarised): 46 s to 1.9 min each on 16 vCPUs, summing to 42 min.", "HSE06 single point (56 atoms, 2 k-points, spin-polarised): 81 s on 16 vCPUs (Intel Xeon).", "HSE06 DFPT permittivity and Born charges with their ground state (56 atoms, 2 k-points, spin-polarised): 4.6 h on 32 vCPUs (Intel Xeon).", "PBEsol+U single point, 3 runs (56 atoms, spin-polarised): from 19 s (6 k-points) to 64 s (30 k-points) on 16 vCPUs (Intel Xeon), summing to 1.8 min.", "PBEsol+U single point with band energies, 4 runs (56 atoms, 30 k-points, spin-polarised): from 74 s to 2.4 min (both of those: bands at 29 k-points) on 16 vCPUs (Intel Xeon), summing to 6.6 min.", "PBEsol+U DFPT permittivity and Born charges with their ground state (56 atoms, 2 k-points, spin-polarised): 8.3 min on 16 vCPUs (Intel Xeon).", "PBEsol+U DFPT permittivity and Born charges with their ground state (56 atoms, 12 k-points, further k-points of its own for the field's response, spin-polarised): 4.2 min on 16 vCPUs (Intel Xeon).", "PBEsol+U relaxation (56 atoms, 6 k-points, spin-polarised, 6 steps): 31 s on 16 vCPUs (Intel Xeon).", "PBEsol+U DFPT Γ-point phonons, permittivity and Born charges with their ground state (56 atoms, 12 k-points, further k-points of its own for the field's response, spin-polarised): 24 min on 16 vCPUs (Intel Xeon).", "Together these used 175 vCPU-hours."]}}